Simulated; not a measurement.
{"property": "binding energies and charge levels of a defect pair", "host": "crystalline InGaZnO₄, with Ga and Zn ordered in rows", "formula": "InGaZnO4", "space_group": "P2/m", "defect": "Sn on a site of In next to a vacancy of Ga", "symbol": "Sn_In–v_Ga", "method": "The defects' values and the gaps are calculated by DFT, and not measured. The main ones are the hybrid HSE06's, with PBE0's and r²SCAN's beside them where those were obtained. The program is the DFT code (and for some runs version 0.2.0), a plane-wave PAW code, at 420 eV, with one mean-value k-point in each supercell. In every functional the cell is held at r²SCAN's lattice, and the host's sites and the distances between them are r²SCAN's. At each charge r²SCAN relaxed many starts in the small cell (sites, bonds made or broken, spins and random moves), and the best of those in the main cell. HSE06 then relaxed the best few at the charges that might be stable, with further starts where a carrier might settle on one atom. PBE0, whose gap is wider, relaxed HSE06's lowest states again. Charged cells have Kumagai and Oba's correction (Phys. Rev. B 89, 195205), by our own code, with the static permittivity. Band edges are the perfect crystal's in the same functional, a hybrid's from a coarse mesh plus r²SCAN's change to a fine one, and they aren't shifted to the measured gap. As a check of the size, r²SCAN's lowest structures were relaxed again in the large cell. There is no spin–orbit coupling, dispersion term or vibrational energy. Each run's spin is collinear and fixed. Open shells with no net spin were tried only on dangling bonds in a covalent crystal, or where some moments had turned over by themselves. Holes on separate anions were mostly tried only with parallel spins, so their net spin is undecided.", "known_error": "Against 60 measured levels of pairs, most of them in Si and none a deep one in an oxide, this method's HSE06 missed by 0.09 eV on average and by at most 0.42, so close levels or spins may be in the wrong order, and 14 of the 60 came out metastable or at or beyond a band's edge. Against 18 measured binding energies HSE06 missed by 0.21 eV on average and by at most 0.74, nearly always binding too strongly. Other functionals' values weren't checked against measurements. Levels in wide-gap oxides and nitrides are probably less sure, since they move with the share of exact exchange. The large cell moved about 95% of r²SCAN's levels and bindings by 0.09 eV or less, though it tends to move a layered host's further. Searching 61 defects again, with three times the random moves, found a lower state in HSE06 for 5 of them, by 0.2 to 0.5 eV, and at 7 of 183 stable charges.", "definitions": "The two parts are nearest neighbours of their kinds of site, and an interstitial lies beside its partner or on an atom beside it. A binding energy is the separate parts' energy less the pair's, so it's positive where they attract. At a fixed charge the parts share it in the cheapest way that their counted states allow, which may leave a hole (h⁺) or an electron (e⁻) to the crystal. At a given Fermi level each has its own stable charge, and electrons come and go at that level. A neutral defect is the lowest of its neutral state and its charged ones with their carriers given to the crystal, at the band's edge or self-trapped. Each charge has the lowest sites, shape and spin that were found for it, so a level may join states on unlike sites. Levels are thermodynamic. Stable charges, structures and unlabelled values are HSE06's. A level at or just beyond an edge is of a localised state, and may lie inside the real gap, above all where HSE06's is too narrow. Another functional's values are for the same charges, from its own valence band, and may lie outside its own gap. They're left out where no such state was obtained in it, or its lowest isn't counted. A state isn't counted if a carrier has over 30% of its weight spread on the far half of the atoms, so shallow, hydrogen-like levels are missing, and such a donor or acceptor shows as charged across the gap. Nor is one in which the host breaks down at an extreme charge, by joining its anions with more holes than the parts bring or by further atoms leaving their sites, though most that have a milder charge's shape do count, as do most pairs with v_O at +2. Such states weren't searched in full. A state's energy is its cell's less the perfect cell's, with its electrons exchanged at the valence band's top and no reservoir for its atoms. Its nearest atoms are in Å from its middle. An atom's moment is the spin in its share of the cell, which can be a neighbour's dangling bond's. A small v is a vacancy.", "notes_with_values_in_HSE06_unless_they_name_another_method": ["Some of these results are doubtful; see the notes after them."], "band_gap_eV": {"HSE06": 2.98, "PBE0": 3.68, "r2SCAN": 1.78}, "binding_energies": {"at_fixed_charge": [{"reaction": "Sn_In(+1) + v_Ga(0) + 2 h⁺ → Sn_In–v_Ga(+3)", "doubt": "Undecided, since in HSE06 it would move by -1.3 eV with the rearranged states that aren't counted.", "binding_eV": {"HSE06": 0.82}}, {"reaction": "Sn_In(+1) + v_Ga(0) + h⁺ → Sn_In–v_Ga(+2)", "doubt": "Undecided, since in HSE06 it would move by -1.1 eV with the rearranged states that aren't counted.", "binding_eV": {"HSE06": 0.4}}, {"reaction": "Sn_In(+1) + v_Ga(0) → Sn_In–v_Ga(+1)", "binding_eV": {"HSE06": -0.03, "PBE0": -0.02, "r2SCAN": 0.19, "r2SCAN_in_the_large_cell": 0.21}}, {"reaction": "Sn_In(+1) + v_Ga(-2) → Sn_In–v_Ga(-1)", "binding_eV": {"HSE06": 0.73, "PBE0": 0.73, "r2SCAN": 0.76, "r2SCAN_in_the_large_cell": 0.75}}, {"reaction": "Sn_In(+1) + v_Ga(-3) → Sn_In–v_Ga(-2)", "binding_eV": {"HSE06": 1.04, "PBE0": 1.04, "r2SCAN": 1.04, "r2SCAN_in_the_large_cell": 0.99}}], "by_fermi_level_in_HSE06": [{"fermi_level": "the valence band's top", "reaction": "Sn_In(+1) + v_Ga(0) → Sn_In–v_Ga(+3) + 2 e⁻", "doubt": "Undecided, since in HSE06 it would move by -1.3 eV with the rearranged states that aren't counted.", "binding_eV": {"HSE06": 0.82}}, {"fermi_level": "mid-gap", "reaction": "Sn_In(+1) + v_Ga(0) + 3 e⁻ → Sn_In–v_Ga(-2)", "binding_eV": {"HSE06": 0.58}}, {"fermi_level": "the conduction band's bottom", "reaction": "Sn_In(+1) + v_Ga(-3) → Sn_In–v_Ga(-2)", "binding_eV": {"HSE06": 1.04}}], "between_neutral_defects_in_HSE06": {"binding_eV": {"HSE06": 1.44}, "with_their_carriers_in_the_crystal": ["Sn_In(+1)"]}}, "stable_charges_in_HSE06": [3, 2, 1, -1, -2], "charge_transition_levels": [{"transition": "(+3/+2)", "above_valence_band_eV": {"HSE06": 0.41, "PBE0": 0.8, "r2SCAN": -0.32, "r2SCAN_in_the_large_cell": -0.3}, "below_conduction_band_in_HSE06_eV": 2.57}, {"transition": "(+2/+1)", "above_valence_band_eV": {"HSE06": 0.43, "PBE0": 0.81, "r2SCAN": -0.33, "r2SCAN_in_the_large_cell": -0.34}, "below_conduction_band_in_HSE06_eV": 2.55}, {"transition": "(+1/-1)", "above_valence_band_eV": {"HSE06": 1.29, "PBE0": 1.67, "r2SCAN": 0.21, "r2SCAN_in_the_large_cell": 0.23}, "below_conduction_band_in_HSE06_eV": 1.7}, {"transition": "(-1/-2)", "above_valence_band_eV": {"HSE06": 1.3, "PBE0": 1.69, "r2SCAN": 0.71, "r2SCAN_in_the_large_cell": 0.74}, "below_conduction_band_in_HSE06_eV": 1.68}], "levels_of_metastable_charges_between": [{"transition": "(+1/0)", "above_valence_band_eV": {"HSE06": 1.52, "r2SCAN": 0.03}, "below_conduction_band_in_HSE06_eV": 1.46}, {"transition": "(0/-1)", "above_valence_band_eV": {"HSE06": 1.05, "r2SCAN": 0.39}, "below_conduction_band_in_HSE06_eV": 1.93}], "parts_alone": {"Sn_In": {"stable_charges_in_HSE06": [1], "charge_transition_levels": []}, "v_Ga": {"stable_charges_in_HSE06": [0, -3], "charge_transition_levels": [{"transition": "(0/-3)", "above_valence_band_eV": {"HSE06": 1.64, "PBE0": 2.03, "r2SCAN": 0.66, "r2SCAN_in_the_large_cell": 0.66}, "below_conduction_band_in_HSE06_eV": 1.34}], "levels_of_metastable_charges_between": [{"transition": "(0/-1)", "above_valence_band_eV": {"HSE06": 1.85, "PBE0": 2.24, "r2SCAN": 0.33, "r2SCAN_in_the_large_cell": 0.33}, "below_conduction_band_in_HSE06_eV": 1.13}, {"transition": "(-1/-2)", "above_valence_band_eV": {"HSE06": 1.47, "PBE0": 1.85, "r2SCAN": 0.66, "r2SCAN_in_the_large_cell": 0.66}, "below_conduction_band_in_HSE06_eV": 1.51}, {"transition": "(-2/-3)", "above_valence_band_eV": {"HSE06": 1.61, "PBE0": 2.0, "r2SCAN": 0.99, "r2SCAN_in_the_large_cell": 0.98}, "below_conduction_band_in_HSE06_eV": 1.37}]}}, "states": [{"method": "HSE06", "charge": 3, "stable_for_fermi_levels_eV": [0.0, 0.41], "net_spin_μB": 3, "structure": "One Sn lies on a 6-fold site of In, with 6 O at 2.04 to 2.20 Å. A 5-fold site of Ga is empty, 3.75 Å from the Sn. Of the host's other atoms, these have drawn together: O–O from 2.91 to 1.30 Å. Of the host's other atoms, these have drawn apart: O–In from 2.21 to 3.06 Å. Its largest moments, in μB, are 0.83 on O, 0.83 on O, 0.49 on O and 0.47 on O.", "energy_eV": {"HSE06": 3362.672}, "of_which_Kumagai_Oba_correction_eV": 0.765, "nearest_atoms": ["Sn 0.90 0.52 1.56", "O 0.27 0.15 -1.28", "O -0.30 -0.16 -0.15", "O 2.40 1.39 2.62", "O -0.82 1.26 2.39", "O 0.67 -1.34 2.40", "O 2.42 -0.43 0.53", "O 0.85 2.31 0.51", "O -0.86 -2.63 -1.74", "O -2.70 0.59 -1.76", "O -0.87 -0.50 -3.92"], "next_state_found": {"method": "HSE06", "higher_by_eV": {"HSE06": 0.0}, "net_spin_μB": 1, "structure": "One Sn lies on a 6-fold site of In, with 6 O at 2.04 to 2.20 Å. A 5-fold site of Ga is empty, 3.75 Å from the Sn. Of the host's other atoms, these have drawn together: O–O from 2.91 to 1.30 Å. Of the host's other atoms, these have drawn apart: O–In from 2.21 to 3.06 Å. Its largest moments, in μB, are 0.84 on O, 0.84 on O, -0.48 on O and -0.46 on O. With opposed moments it may be a broken-symmetry stand-in, in which case the true spin state and the gaps to other spins may differ."}}, {"method": "HSE06", "charge": 2, "stable_for_fermi_levels_eV": [0.41, 0.43], "net_spin_μB": 2, "structure": "One Sn lies on a 6-fold site of In, with 6 O at 2.04 to 2.19 Å. A 5-fold site of Ga is empty, 3.74 Å from the Sn. Of the host's other atoms, these have drawn together: O–O from 2.91 to 1.30 Å. Its largest moments, in μB, are 0.83 on O, 0.49 on O and 0.47 on O.", "energy_eV": {"HSE06": 3363.084}, "of_which_Kumagai_Oba_correction_eV": 0.251, "nearest_atoms": ["Sn 0.90 0.52 1.55", "O 0.27 0.15 -1.28", "O -0.32 -0.12 -0.16", "O 2.40 1.39 2.62", "O 0.67 -1.33 2.40", "O -0.82 1.26 2.39", "O 2.42 -0.43 0.53", "O 0.85 2.30 0.50", "O -2.71 0.60 -1.76", "O -0.88 -2.64 -1.85", "O -0.87 -0.46 -3.98", "Zn -0.94 -2.41 -3.89"]}, {"method": "HSE06", "charge": 1, "stable_for_fermi_levels_eV": [0.43, 1.29], "net_spin_μB": 1, "structure": "One O lies 0.85 Å from a 5-fold site of Ga, with 1 O at 1.33 Å. One Sn lies on a 6-fold site of In, with 6 O at 2.01 to 2.11 Å. A 4-fold site of O is empty, 1.97 Å from the O and 3.39 Å from the Sn. Those two atoms are 3.71 Å apart. Its largest moments, in μB, are 0.69 on O and 0.23 on O.", "energy_eV": {"HSE06": 3363.513}, "of_which_Kumagai_Oba_correction_eV": 0.013, "nearest_atoms": ["O -1.31 -0.10 -0.96", "Sn 0.66 0.05 2.18", "O -2.59 0.23 -1.02", "O -0.90 -0.86 1.30", "O 0.76 -1.77 3.19", "O -0.87 1.05 3.18", "Zn 0.63 2.11 -0.86", "O 0.71 1.84 1.07", "O 2.24 -0.80 1.07", "O 2.26 0.97 3.22", "Zn 2.48 -1.02 -0.85", "Ga 0.63 0.04 -3.60", "O 2.16 -0.86 -2.96", "O 0.59 1.82 -2.97", "O -0.92 -0.83 -3.38", "Ga -2.63 2.15 -0.87", "Zn -2.62 0.05 -3.56", "O -0.92 -3.06 -1.27"], "next_state_found": {"method": "HSE06", "higher_by_eV": {"HSE06": 0.23}, "net_spin_μB": 1, "structure": "One Sn lies on a 6-fold site of In, with 6 O at 2.04 to 2.18 Å. A 5-fold site of Ga is empty, 3.73 Å from the Sn. Of the host's other atoms, these have drawn together: O–O from 2.91 to 1.30 Å. Its largest moments, in μB, are 0.49 on O and 0.46 on O."}}, {"method": "HSE06", "charge": 0, "stable_for_fermi_levels_eV": null, "net_spin_μB": 2, "structure": "One Sn lies on a 6-fold site of In, with 6 O at 2.03 to 2.13 Å. A 5-fold site of Ga is empty, 3.63 Å from the Sn. Its largest moments, in μB, are 0.88 on O and 0.81 on O.", "energy_eV": {"HSE06": 3365.033}, "of_which_Kumagai_Oba_correction_eV": 0}, {"method": "HSE06", "charge": -1, "stable_for_fermi_levels_eV": [1.29, 1.3], "net_spin_μB": 1, "structure": "One Sn lies on a 6-fold site of In, with 6 O at 2.01 to 2.14 Å. A 5-fold site of Ga is empty, 3.60 Å from the Sn. Its largest moments, in μB, are 0.88 on O.", "energy_eV": {"HSE06": 3366.083}, "of_which_Kumagai_Oba_correction_eV": 0.261, "nearest_atoms": ["Sn 0.00 0.94 -1.54", "O 0.00 -0.85 -0.61", "O 1.57 1.87 -0.55", "O -1.77 -1.96 1.94", "O -1.60 0.10 -2.58", "O -1.56 1.87 -0.45", "O 0.00 2.76 -2.63", "O 1.60 0.10 -2.67", "O -0.04 1.18 1.92", "O 1.83 -2.05 1.90", "O -0.06 -0.98 4.19"], "next_state_found": {"method": "HSE06", "higher_by_eV": {"HSE06": 0.03}, "net_spin_μB": 1, "structure": "One Sn lies on a 6-fold site of In, with 6 O at 2.00 to 2.14 Å. A 5-fold site of Ga is empty, 3.61 Å from the Sn. Its largest moments, in μB, are 0.86 on O."}}, {"method": "HSE06", "charge": -2, "stable_for_fermi_levels_eV": [1.3, 2.98], "net_spin_μB": 0, "structure": "One Sn lies on a 6-fold site of In, with 6 O at 2.02 to 2.15 Å. A 5-fold site of Ga is empty, 3.61 Å from the Sn. Of the host's other atoms, these have drawn together: O–In from 3.38 to 2.40 Å.", "energy_eV": {"HSE06": 3367.385}, "of_which_Kumagai_Oba_correction_eV": 0.764, "nearest_atoms": ["Sn 0.81 0.47 1.54", "O -0.74 -0.43 0.61", "O 0.87 2.30 0.55", "O 2.43 -0.40 0.56", "O -0.74 1.43 2.57", "O 0.87 -1.35 2.57", "O 0.98 0.56 -2.04", "O 2.41 1.38 2.65", "O -2.67 0.64 -1.90", "O -0.77 -2.65 -1.92", "O -0.75 -0.44 -4.25", "Zn -2.45 0.47 -3.89", "Zn -0.82 -2.37 -3.90", "Ga 0.83 0.48 -3.91"], "next_state_found": {"method": "HSE06", "higher_by_eV": {"HSE06": 0.02}, "net_spin_μB": 0, "structure": "One Sn lies on a 6-fold site of In, with 6 O at 2.00 to 2.14 Å. A 5-fold site of Ga is empty, 3.61 Å from the Sn. Of the host's other atoms, these have drawn together: O–In from 3.38 to 2.40 Å."}}], "search": {"charges_tried": [-4, -3, -2, -1, 0, 1, 2, 3, 4], "r2SCAN_relaxations_in_the_small_cell": 508, "r2SCAN_relaxations_in_the_main_cell": 53, "HSE06_relaxations": 39}, "host_crystal": {"lattice": "relaxed in r²SCAN", "primitive_cell_Å": ["6.6339 0.0247 0.0277", "-1.6478 2.8541 0.0000", "1.6985 0.9806 8.6079"], "atoms_Å": ["Ga 1.6543 2.8578 0.0470", "In 1.6927 2.8800 5.5759", "Ga 0.0327 1.9216 2.4968", "O 1.6350 2.8467 2.2002", "O 0.0520 1.9327 0.3436", "O 6.6606 1.9428 4.4664", "O 5.0066 0.9878 6.7130", "Zn 1.6929 0.9774 8.5639", "In 5.0097 2.8923 5.5897", "Zn 3.3403 1.9285 2.5878", "O 5.0529 2.9173 2.3209", "O 3.2680 1.8868 0.2505", "O 3.3670 1.9440 4.5695", "O 1.6662 0.9620 6.5822"], "static_permittivity_in_r2SCAN_xx_yy_zz": [9.2, 9.1, 17.2], "supercells": {"small": {"atoms": 84, "nearest_image_Å": 9.9}, "main": {"atoms": 168, "nearest_image_Å": 13.2, "matrix": [[-2, -3, 1], [0, 3, -1], [-1, -3, -1]], "k_point": [0.147, 0.187, -0.292]}, "large": {"atoms": 336, "nearest_image_Å": 17.3}}}, "notes_on_the_results": {"notes_with_values_in_HSE06_unless_they_name_another_method": ["Sn_In–v_Ga(+3) is metastable: in r²SCAN the same atoms are 0.39 eV lower as another defect, which isn't counted and wasn't itself searched. There: One Sn lies on a 6-fold site of In, with 6 O at 2.07 to 2.11 Å. One O lies 0.79 Å from a 5-fold site of Ga, with 1 O at 1.23 Å. A 4-fold site of O is empty, 4.78 Å from the Sn and 1.54 Å from the O. Those two atoms are 5.18 Å apart. Of the host's other atoms, these have drawn together: In–O from 3.38 to 2.45 Å. Its largest moments, in μB, are 1.00 on O, 0.70 on O and -0.21 on O.", "Sn_In–v_Ga(+3) has another spin within 0.1 eV, so its spin is undecided.", "Sn_In–v_Ga(+3) has more bonds between the host's anions than at -2, so its further holes may be held by the rearranged host as much as by the defect.", "Sn_In–v_Ga(+2) is metastable: in r²SCAN the same atoms are 0.33 eV lower as another defect, which isn't counted and wasn't itself searched. There: One O lies 0.53 Å from a 5-fold site of Ga, with 1 O at 1.26 Å. One Sn lies on a 6-fold site of In, with 6 O at 2.03 to 2.11 Å. A 4-fold site of O is empty, 1.95 Å from the O and 3.41 Å from the Sn. Those two atoms are 3.71 Å apart. Its largest moments, in μB, are 1.00 on O, 0.50 on O and 0.18 on O.", "Sn_In–v_Ga(+2) is metastable: in HSE06 the same atoms are 0.25 eV lower as another defect, which isn't counted and wasn't itself searched. There: One O lies 0.78 Å from a 5-fold site of Ga, with 1 O at 1.33 Å. One Sn lies on a 6-fold site of In, with 6 O at 2.02 to 2.11 Å. A 4-fold site of O is empty, 2.04 Å from the O and 3.40 Å from the Sn. Those two atoms are 3.74 Å apart. Its largest moments, in μB, are 0.81 on O, 0.71 on O and 0.23 on O.", "Sn_In–v_Ga(+2) has more bonds between the host's anions than at -2, so its further holes may be held by the rearranged host as much as by the defect.", "Sn_In–v_Ga(+1) has more of the host's atoms off their sites than at -2, so its further carriers may be held by the rearranged host as much as by the defect.", "Sn_In–v_Ga(+2) has a state in which atoms of the host have joined or left their sites to take the further holes, which isn't counted. It would lie under the less positive charges for a Fermi level below 0.64 eV. The state that is given lies 0.21 eV above it.", "v_Ga(0) has more of the host's atoms off their sites than at -3, so its further carriers may be held by the rearranged host as much as by the defect.", "v_Ga(-2) is metastable: in r²SCAN the same atoms are 0.20 eV lower as another defect, which isn't counted and wasn't itself searched. There: One Zn lies on a 5-fold site of Ga, with 5 O at 1.93 to 2.04 Å. A 5-fold site of Zn is empty, 3.12 Å from the Zn. Its largest moments, in μB, are 0.43 on O, 0.11 on O and 0.10 on Zn.", "In r²SCAN, at some Fermi levels, the atoms of v_Ga are lower as another defect of charge +1, which isn't counted. There: One O lies 0.59 Å from a 5-fold site of Ga, with 1 O at 1.28 Å. A 4-fold site of O is empty, 1.86 Å from the O. Its largest moments, in μB, are 0.96 on O, 0.43 on O, 0.23 on O and 0.23 on O.", "v_Ga(+1) has a state in which atoms of the host have joined or left their sites to take the further holes, which isn't counted. It would lie under the less positive charges for a Fermi level below 1.30 eV."]}, "run_times": ["search of many r²SCAN relaxations, four at a time, in the small cell, 14 runs (83 to 84 atoms): 496 to 3,836 s each on 16 vCPUs (AMD EPYC).", "r²SCAN relaxation, in the main cell, 57 runs: 74 to 1,086 s each on 8 vCPUs (AMD EPYC, Intel Xeon).", "HSE06 band edges, in the primitive cell (14 atoms): 20 s on 32 vCPUs (AMD EPYC).", "r²SCAN band edges, in the primitive cell, 2 runs (14 atoms): 8 to 75 s each on 32 vCPUs (AMD EPYC).", "HSE06 relaxation, in the main cell, 40 runs: 7 to 36 s each on one H100.", "r²SCAN relaxation, in the large cell: 64 s on 32 vCPUs (AMD EPYC).", "r²SCAN relaxation, in the large cell, 5 runs: 7 to 17 s each on one H100.", "PBE0 relaxation, in the main cell, 6 runs: 6 to 13 s each on one H100.", "PBE0 band edges, in the primitive cell (14 atoms): 19 s on 32 vCPUs (AMD EPYC)."]}